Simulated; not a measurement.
{"formula": "Ba2PtZn6", "space_group": "P-3m1", "property": "orbital make-up of the electronic states", "method": {"name": "r²SCAN, with Löwdin's projections of the states", "program": "our DFT code", "known_error": "In our tests on 61 crystals, our DFT code and VASP agreed within 0.05 eV on a centre and 1 point on a share nine times in ten, but another choice of orbitals often changes a share by 10 to 60% of itself, and typically moves a centre by 0.1 eV, or by 0.3 for an early metal's d and 0.7 for a metal's p."}, "notes": ["Our DFT code projects the states on free atoms' orbitals, made orthogonal by Löwdin's method, and our own script averages over energy, so counts and shares are approximate.", "A shell's centre is the mean energy of the middle 80% of its filled states, over all its element's atoms, and its marks are the means around their 10% and 90% points. Its count includes its share of the bonds, so a formally empty shell has one too.", "In our tests against measurement (in arXiv:1505.05245 and arXiv:2007.11150), r²SCAN put the d states of Zn and Cd 1.6 to 3.2 eV too high.", "Energies are from the Fermi level, and states are counted down to −12 eV, or −17 for Ba 5p and Zn 3d. A shell may have gaps between its marks, so its centre is a mean and needn't be a level. Weight in a distant band can pull a mark far out, and the centre too.", "Densities of states are of both spins, and are converged to about 5%, except beside narrow peaks and in dips. Those at the Fermi level are averaged over about 0.1 eV, so beside a steep edge they take in its tail.", "The empty d shell of Ba is projected on for the shares, and not for the counts.", "The d shell of Ba is wide enough to take in part of the neighbours' states, so its weight at the Fermi level can be too high.", "These states are calculated without spin–orbit coupling, which would split Ba 5p and Pt 5d."], "caution": "Some of these results are doubtful; see the notes after them.", "structure": {"cell": {"a": 6.314, "c": 5.906}, "sites": [["Ba", "2d", "1/3", "2/3", 0.1665], ["Pt", "1a", 0, 0, 0], ["Zn", "6i", 0.1547, 0.8453, 0.6677]], "relaxed_in": "r²SCAN", "starting_structure": "a calculated one from the Alexandria database"}, "values": {"filled_shells": {"Ba 5p": {"electrons_per_atom": 6.0, "centre_eV": -13.77, "lower_mark_eV": -14.0, "upper_mark_eV": -13.5}, "Pt 5d": {"electrons_per_atom": 9.4, "centre_eV": -3.13, "lower_mark_eV": -4.8, "upper_mark_eV": -2.2}, "Zn 3d": {"electrons_per_atom": 10.0, "centre_eV": -7.39, "lower_mark_eV": -7.8, "upper_mark_eV": -7.0}}, "states_at_the_fermi_level_per_eV_per_atom": 0.54, "mean_states_per_eV_per_atom_in_ranges_from_the_fermi_level": {"−1.5 to 0 eV": 0.39, "−0.3 to 0 eV": 0.48, "0 to 0.3 eV": 0.6, "0 to 1.5 eV": 0.52}, "shares_at_the_fermi_level_percent": {"Ba 5d": 45, "Pt 5d": 4, "Zn 3d": 1, "the rest": 50}, "states_at_the_fermi_level_per_eV_per_atom_of_its_element": {"Ba 5d": 1.11, "Pt 5d": 0.19, "Zn 3d": 0.007}}, "ground_state": {"method": "r²SCAN", "program": "our DFT code", "energy_above_hull_meV_per_atom": 134, "magnetic_order": "none"}, "notes_on_the_results": {"notes": ["Within 1.5 eV of the Fermi level the density of states, per eV and atom and averaged over about 0.1 eV, is highest (0.67) at +1.35 eV. Within 1.5 eV of the Fermi level it is lowest (0.30) at −1.10 eV.", "The rest of the states lies in shells that aren't named, such as most elements' outer s, or in no orbital, as between the atoms. At the Fermi level it is so large that the named shells are a poor description. Most metals' empty p shells aren't projected on, so their neighbours' counts and shares take in part of that weight."]}, "run_times": {"this_property": ["Our DFT code, r²SCAN single point with density of states, 2 runs (9 atoms, 294 k-points, 1,584-point k-mesh for the density of states): 23 to 41 s each on 16 vCPUs (Intel Xeon).", "Of these, the runs added for the analysis of the shells (methods run: r²SCAN) used 6.1 vCPU-minutes.", "Of these, the runs added for the analysis of the Fermi level (methods run: r²SCAN) used 11 vCPU-minutes.", "A calculation may also rest on runs that weren't added for it."]}}